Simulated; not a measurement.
{"subject": "Segregation of C to the coincidence interface of Mo(110) with β-Si3N4(0001)", "series": ["Guests at the coincidence interface of Mo(110) with β-Si3N4(0001), in which the guest changes", "C at the interfaces of Mo (bcc), in which the other material or the faces that meet changes"], "method": "Plane-wave PAW r²SCAN, at a cutoff of 510 eV, with no spin–orbit coupling, zero-point energy or entropy. The periodic cell has 202 sites and one guest for every 1.05 nm² of the interface, 7.7 Å from its images. Its size is fixed, and its second interface, whose atoms are held, is 13.0 Å away across the Mo. The learned potential PET-MAD proposed forms at the interface from 108 starts, and from more in a second search. r²SCAN relaxed 9 of those forms, mostly the likeliest to be lowest. The perfect crystal, in a cell of 128 sites, was searched likewise. The starts had the guest both on sites and in holes, and an atom that it replaces goes to the perfect crystal. One of the forms at the interface came instead from our search for this guest's hops. A guest beside a vacancy wasn't tried, and a large one may lie lower there. Nor was it tried on the sites of the Si3N4 or inside that, where it may lie lower. Relaxations ran to 0.015 eV/Å, looser than the program's default, on 3 k-points with a Gaussian smearing of 0.25 eV. Each energy is a single point on 24 k-points, at a smearing of 0.15 eV, with a search for lower electronic states, extrapolated to no smearing. In those the program solves a few k-points and interpolates to the rest, which isn't its default, and the search's trials take a coarser mesh. The other cells' meshes are about as dense. The other methods are such single points on r²SCAN's lowest structures, scaled to their own volume of Mo: PBEsol (480 eV, lengths × 0.9932) and RPBE (480 eV, lengths × 1.008). Neighbours are an element's atoms up to 1.25 times as far as its nearest. A segregation energy is a form's energy less that of the guest's lowest form in the perfect crystal, so a negative one means that the interface binds it. Whether the guest would dissolve or precipitate isn't tested.", "known_errors": "In our tests on 6 cases at interfaces, twice the area moved the lowest segregation energy by 0.04 eV on average (8% of the mean size, and at most 0.11 eV), and the change in the work of separation by 0.07 eV on average (8% of the mean size, and at most 0.18 eV). Harder searches on other potentials found a form over 0.05 eV lower, in the bulk or at the interface, in none of 20 random cases, and on the faces in 4 of 20. None of those tests had a compound wire or SiO2. ", "lab_check": "Too few measurements could be compared to pass or fail our segregation energies at interfaces. Against the only one, a loosely measured enthalpy at Al's interface with Al₂O₃, r²SCAN bound the guest too weakly, by 57% of the measured size.", "clean_interface": {"method": "r²SCAN", "surface_cells_of_wire_and_partner": [15, 2], "angle_between_their_shortest_lattice_vectors_deg": 19.5, "wire_strain_percent": 0, "partner_principal_strains_percent": [3.6, 1.5], "wire_thickness_A": 13.0, "partner_thickness_A": 12.1, "wire_atoms_in_a_full_layer": 15, "wire_atoms_added_at_the_interface": 0, "wires_outer_layers": [{"atoms": 15, "spacing_from_the_partners_first_layer_A": 1.93}], "pairs_across_the_interface": {"Mo-N": {"shortest_A": 2.11, "within_2.7_A": {"pairs_per_nm2": 15.2, "mean_A": 2.3}}, "Mo-Si": {"shortest_A": 2.39, "within_3.18_A": {"pairs_per_nm2": 18.0, "mean_A": 2.68}}}, "work_of_separation_J_m2": 3.3, "parted_face": "The faces keep the interface's own arrangement or number of atoms, so they aren't both perfect.", "work_of_adhesion_against_a_perfect_face_J_m2": 3.16, "work_of_parting_one_layer_within_the_wire_J_m2": 5.85, "found_by": "learned potentials' searches over translations and the number of the wire's atoms, with the lowest forms relaxed in r²SCAN. The orientation and termination were chosen, and the interface was kept sharp."}, "doubts": ["Some of these results are doubtful; see the notes after them."], "in_the_perfect_crystal": [{"form": "interstitial", "r²SCAN": {"nearest_site_of_the_clean_cell_A": 1.58, "guest_to_neighbours_A": {"Mo": [1.94, 1.94, 2.18, 2.18, 2.18, 2.18]}, "guest_Voronoi_volume_A3": 9.2, "largest_move_of_the_host_A": 0.37, "guest_Bader_charge_e": -1.55}}, {"form": "in place of Mo", "r²SCAN": {"site_without_the_guest": {"neighbours": "14 Mo at a mean 2.91 Å", "Voronoi_volume_A3": 15.6}, "guest_off_that_site_A": 1.31, "guest_to_neighbours_A": {"Mo": [2.12, 2.12, 2.12, 2.12, 2.12]}, "guest_Voronoi_volume_A3": 13.0, "largest_move_of_the_host_A": 0.28, "guest_Bader_charge_e": -1.35, "above_the_lowest_eV": 1.39}}], "at_the_interface": [{"form": "interstitial, 1.9 Å from the plane", "such_places_per_nm2": 0.95, "r²SCAN": {"nearest_site_of_the_clean_cell_A": 1.32, "guest_to_neighbours_A": {"Mo": [2.02, 2.06, 2.1, 2.16, 2.17, 2.23]}, "guest_Voronoi_volume_A3": 9.7, "largest_move_of_the_host_A": 0.73, "guest_Bader_charge_e": -1.54, "segregation_energy_eV": -1.78}}, {"form": "interstitial, 1.0 Å from the plane", "such_places_per_nm2": 0.95, "r²SCAN": {"nearest_site_of_the_clean_cell_A": 1.56, "guest_to_neighbours_A": {"Mo": [1.96, 2.03, 2.1, 2.1, 2.15]}, "guest_Voronoi_volume_A3": 10.7, "largest_move_of_the_host_A": 0.46, "guest_Bader_charge_e": -1.41, "segregation_energy_eV": -1.68}}, {"form": "interstitial, 0.7 Å from the plane", "such_places_per_nm2": 0.95, "r²SCAN": {"nearest_site_of_the_clean_cell_A": 1.62, "guest_to_neighbours_A": {"Si": [1.88], "Mo": [2.02, 2.07, 2.18, 2.24, 2.36]}, "guest_Voronoi_volume_A3": 9.8, "largest_move_of_the_host_A": 0.44, "guest_Bader_charge_e": -1.97, "segregation_energy_eV": -1.15}}, {"form": "interstitial, 2.1 Å from the plane", "such_places_per_nm2": 0.95, "r²SCAN": {"nearest_site_of_the_clean_cell_A": 1.56, "guest_to_neighbours_A": {"Mo": [1.95, 2.03, 2.09, 2.12, 2.17, 2.17]}, "guest_Voronoi_volume_A3": 9.2, "largest_move_of_the_host_A": 0.47, "guest_Bader_charge_e": -1.53, "segregation_energy_eV": -0.94}}, {"form": "in place of Mo, 1.9 Å from the plane (the roomiest site)", "such_places_per_nm2": 0.95, "r²SCAN": {"site_without_the_guest": {"neighbours": "9 Mo at a mean 2.86 Å, 1 N at a mean 2.64 Å and 4 Si at a mean 3.57 Å", "Voronoi_volume_A3": 16.9}, "guest_off_that_site_A": 1.29, "guest_to_neighbours_A": {"Mo": [2.01, 2.11, 2.13, 2.17, 2.17]}, "guest_Voronoi_volume_A3": 13.9, "largest_move_of_the_host_A": 0.24, "guest_Bader_charge_e": -1.37, "segregation_energy_eV": -0.82}}, {"form": "interstitial, 0.9 Å from the plane", "such_places_per_nm2": 0.95, "r²SCAN": {"nearest_site_of_the_clean_cell_A": 1.53, "guest_to_neighbours_A": {"Mo": [1.94, 1.97, 2.11, 2.15, 2.25]}, "guest_Voronoi_volume_A3": 12.2, "largest_move_of_the_host_A": 0.41, "guest_Bader_charge_e": -1.4, "segregation_energy_eV": -0.77}}], "lowest_form": {"segregation_energy_eV": {"r²SCAN": -1.78, "PBEsol": -1.81, "RPBE": -1.57}, "agreement": "The methods agree on the sign. In r²SCAN, PBEsol and RPBE the interface binds the guest. They span 0.24 eV, or 13% of the largest."}, "cohesion": {"method": "The cell is parted between its two materials by 13 Å of vacuum, with a dipole correction, and relaxed. The change in the work of separation is the guest's energy on the faces less that in its lowest form at the interface (Rice and Wang's measure), so a positive one strengthens it and a negative one embrittles it. This is ideal brittle parting, with no plasticity, and it matters only as far as the guest gathers there. r²SCAN relaxed 4 of the potential's forms on the faces. The two materials stay joined at the cell's second interface.", "lab_check": "This sort missed its lab check, of the sign of a guest's effect on adhesion. With the guest in the lowest form that counted on either face, r²SCAN (in some cases r²SCAN+rVV10) had the right sign in 12 of 13 cases where it lowers a measured adhesion, and in 6 of 11 where it raises one (3 of 11 before we found values on oxides' faces unsound, and stopped counting them). With the guest kept on the wire's face those were 9 of 13 and 9 of 11. Most of the measurements are loose, and a bare face can be far more reactive than a real one.", "doubts": ["Some of these results are doubtful; see the notes after them."], "with_the_guest_on_the_face_of_the_wire": {"form": "added, 0.4 Å beyond the outermost plane of the face of Mo", "r²SCAN": {"guest_to_neighbours_A": {"Mo": [1.98, 1.98, 2.19, 2.2]}, "largest_move_of_the_host_A": 0.37, "guest_Bader_charge_e": -1.41, "change_in_work_function_eV": 0.06, "segregation_energy_eV": -1.59}}, "with_the_guest_on_the_face_of_the_other_material": {"form": "added, in the outermost plane of the face of Si3N4", "r²SCAN": {"guest_to_neighbours_A": {"N": [1.17]}, "largest_move_of_the_host_A": 0.79, "guest_Bader_charge_e": 0.59, "change_in_work_function_eV": -0.28}}, "notes_on_the_results": {"doubts": ["So its faces are metastable, and the value of a guest that disturbs them is unsure by up to about 0.9 eV.", "The bare Si3N4 is rough and soft. "]}}, "structure": {"about": "The lowest form at the interface, relaxed in r²SCAN, in Å, from the guest outwards. The interface is normal to z.", "cell": [[0.0, 7.718, 0.0], [-13.643, 0.0, 0.0], [-1.589, -1.195, 25.086]], "atoms": "C 0.00 0.00 0.00; Mo 1.01 -0.87 1.52; Mo -1.81 -0.58 0.81; Mo -1.22 0.83 -1.49; Mo 1.58 0.68 -1.30; Mo -0.23 2.01 0.78; Mo -0.17 -1.84 -1.25; Mo 2.62 1.96 0.74; Mo 2.54 -1.86 -1.33; Mo -1.14 -3.18 0.92; Si 0.91 1.89 2.88; Mo 0.70 3.31 -1.36; Mo -2.92 2.02 0.84; Mo 0.69 -0.56 -3.56; N -1.91 -0.51 3.10; Mo -2.96 -1.81 -1.30; Mo 3.54 -0.73 0.86; Mo 1.60 -3.23 0.94; N 2.69 -0.54 2.87; Mo -0.22 2.04 -3.59; Mo -2.04 -0.56 -3.57; Mo -3.89 0.75 -1.28; Mo -2.06 3.39 -1.32; Si -3.23 0.57 2.76; N 0.45 -1.63 3.99; Si -0.67 -0.28 4.30; Si -2.52 -2.17 2.90; N 0.23 3.57 2.65; N 0.33 1.15 4.34; N 2.64 2.14 2.99; Mo 4.36 0.69 -1.33; Mo 2.52 2.01 -3.56; Si 3.82 0.82 2.88; Mo -1.12 -3.11 -3.56; Mo -4.75 -0.52 0.98; Mo 3.44 3.28 -1.35; Mo 3.42 -0.56 -3.56; Si 2.22 -1.46 4.24; Mo 1.61 -3.13 -3.56; Mo -2.97 2.05 -3.60; Mo -3.93 -3.24 1.03; Si -0.25 -3.30 4.13; N -4.22 -1.89 2.68; Mo 4.41 -3.15 0.81; N -1.98 -3.05 4.29; N -4.21 2.87 2.44; Mo 5.25 -1.85 -1.40; Mo 5.31 2.07 0.95; N -3.89 0.92 4.30; Si 3.26 -3.94 2.90; Mo -4.77 3.29 -1.33; Mo -4.76 -0.53 -3.55; Mo -1.12 0.73 -5.81; N -1.64 -0.23 5.75; N 2.88 -3.06 4.34; Mo 1.60 0.73 -5.79; Mo -5.66 -1.83 -1.31; Mo -0.21 -1.86 -5.80; Mo -3.85 -3.11 -3.56; Si 0.93 2.01 5.73; Mo -5.67 2.14 1.06; Mo 6.16 -0.51 0.96; N 2.68 -0.63 5.70; Mo 4.34 -3.13 -3.57; N 4.79 0.73 4.31; Mo 2.52 -1.86 -5.79; Si -3.41 -0.03 5.68; Mo 5.25 2.02 -3.55; N 2.69 2.18 5.72; Si -4.69 2.45 4.11; N 4.99 3.51 2.77; Mo 0.71 3.30 -5.79; Mo -2.94 -1.83 -5.80; Mo -6.59 0.72 -1.27; Si 3.76 0.77 5.72; Si -5.97 -2.03 2.82; N 0.21 -4.10 5.63; Mo -5.66 2.02 -3.56; Mo -3.85 0.74 -5.79; Mo -2.03 3.31 -5.81; Mo 6.15 3.24 -1.38; N -6.51 -0.35 2.82; Si -3.08 -3.07 5.64; N -4.13 -1.65 5.59; Mo 6.17 -0.55 -3.55; Si -0.65 -0.21 7.16; Mo 4.34 0.73 -5.77; N 0.40 -1.64 7.07; N 0.41 1.20 7.17; Mo -6.60 -3.11 0.67; Mo 3.42 3.31 -5.81; Si 2.17 -1.46 7.14; N -4.18 3.28 5.59; Si 3.41 -3.93 5.74; Si -0.33 -3.25 7.06; Si 6.55 0.56 4.18; N -6.45 2.20 4.03; N -2.09 -3.11 7.09; Mo 5.25 -1.85 -5.78; Mo 0.70 -0.61 -8.00; Mo -6.56 -3.12 -3.58; N -3.90 0.81 7.12; Si 6.09 3.58 4.15; Mo -4.76 3.32 -5.80; N -6.47 -2.77 4.29; Mo -0.20 1.99 -8.05; Mo -5.65 -1.83 -5.79; N 2.92 -3.05 7.17; Mo -2.04 -0.55 -8.09; Si -5.90 -1.86 5.67; N 4.74 0.76 7.16; Mo 2.53 2.02 -8.01; Mo -1.12 -3.13 -7.99; Mo 3.46 -0.60 -7.94; N 5.16 -4.11 5.66; N -6.62 -0.25 5.66; N -1.65 -0.18 8.59; Mo -2.94 2.01 -8.02; Si -4.66 2.41 7.05; Mo 1.62 -3.17 -8.11; Si 0.94 2.05 8.60; N 2.68 -0.61 8.57; Mo 6.16 3.31 -5.80; Mo 7.06 0.73 -5.78; Si -3.42 -0.04 8.58; N 2.70 2.22 8.63; Mo -4.75 -0.51 -8.02; Si 3.75 0.79 8.61; Mo -3.84 -3.08 -8.04; N 0.18 -4.07 8.51; Si -3.09 -3.08 8.53; N -4.13 -1.66 8.55; Mo 4.36 -3.12 -8.08; N -6.42 2.21 7.05; Mo 5.27 2.09 -7.97; N -6.40 -2.69 7.12; N -4.14 3.22 8.51; Mo -5.68 2.03 -8.02; Si -0.65 -0.17 10.02; Si 3.43 -3.89 8.61; Si -7.13 0.59 7.10; Mo 6.18 -0.56 -7.97; N 0.42 1.23 10.05; N 0.40 -1.59 10.01; Mo 1.55 0.52 -10.02; Si 6.18 -4.09 7.09; Si 2.18 -1.44 10.02; Mo -1.11 0.80 -10.27; Si -0.32 -3.20 9.93; Mo -0.35 -1.95 -10.29; Si -5.89 -1.85 8.56; N -2.08 -3.08 9.95; Mo 2.64 -1.83 -10.29; N 5.19 -4.06 8.54; N -3.93 0.78 10.04; Mo 0.74 3.32 -10.27; N -6.65 -0.26 8.54; Mo -1.96 3.26 -10.15; N 2.92 -3.04 10.04; Mo 4.35 0.74 -9.96; Mo -3.01 -1.88 -10.30; Mo -3.83 0.84 -10.29; Mo 7.07 -3.08 -8.02; N 4.75 0.79 10.04; Si -4.66 2.38 9.96; Mo 3.36 3.07 -10.39; N -1.68 -0.12 11.43; Mo -4.82 3.36 -10.09; Si 0.93 2.10 11.50; N 2.72 -0.56 11.41; Mo 5.35 -1.88 -10.33; Mo -5.67 -1.62 -10.22; Si -3.45 -0.06 11.53; N 0.25 -4.02 11.34; N -6.42 2.20 9.98; N 2.70 2.22 11.64; N -6.38 -2.71 10.00; Si 3.79 0.81 11.54; Si -3.05 -3.07 11.42; Si -7.14 0.58 9.98; Si 0.88 1.16 -12.24; N -4.12 -1.68 11.52; N 2.03 -0.30 -12.18; Mo 7.03 0.80 -10.20; N -2.38 1.91 -12.04; Mo 6.10 3.28 -10.31; Si 6.18 -4.10 9.98; N -0.38 -1.81 -12.35; N -4.08 3.22 11.37; N 1.88 2.60 -12.14; Si 1.32 -1.96 -12.35; Si 3.38 -3.88 11.52; Si 3.83 -0.12 -12.19; Si -5.88 -1.91 11.49; N 4.37 -1.79 -12.20; N 5.14 -4.07 11.40; Si -3.06 3.64 -12.27; N -6.62 -0.33 11.37; N -4.72 -1.66 -12.20; Si -5.45 1.72 -12.27; N -4.79 3.35 -12.35; N 6.46 2.01 -12.16; Si -5.90 -2.99 -12.28"}, "notes_on_the_results": {"doubts": ["Some forms at the interface were set aside, since their host stayed below the clean cell's energy without the guest. So that cell isn't its own lowest form."]}, "run_times": ["relaxations with the learned potential PET-MAD, which propose the guest's sites, 4 runs (128 to 202 atoms): 87 to 1,177 s each on 16 vCPUs (AMD EPYC, Intel Xeon).", "r²SCAN relaxation, 17 runs (128 to 203 atoms): 151 to 746 s each on 8 vCPUs (AMD EPYC, Intel Xeon).", "r²SCAN single point, with a search for lower electronic states, in the DFT code, 9 runs (128 to 203 atoms): 35 to 65 s each on one H200.", "PBEsol stresses of the perfect crystal, for its lattice, in the DFT code (1 atoms): 5 s on 16 vCPUs (AMD EPYC).", "PBEsol single point, with a search for lower electronic states, in the DFT code (129 atoms): 31 s on one H200.", "PBEsol single point, with a search for lower electronic states, in the DFT code (128 atoms): 269 s on 16 vCPUs (AMD EPYC).", "RPBE stresses of the perfect crystal, for its lattice, in the DFT code (1 atoms): 4 s on 16 vCPUs (AMD EPYC).", "RPBE single point, with a search for lower electronic states, in the DFT code, 3 runs (129 to 202 atoms): 23 to 33 s each on one H200.", "RPBE single point, with a search for lower electronic states, in the DFT code (128 atoms): 164 s on 16 vCPUs (AMD EPYC).", "r²SCAN single point, with a search for lower electronic states, in the DFT code, 5 runs (202 to 203 atoms): 48 to 74 s each on one H100.", "PBEsol single point, with a search for lower electronic states, in the DFT code, 6 runs (202 to 203 atoms): 24 to 37 s each on one H100.", "RPBE single point, with a search for lower electronic states, in the DFT code, 4 runs (203 atoms): 29 to 45 s each on one H100.", "r²SCAN relaxation (202 atoms): 18 s on one H200.", "r²SCAN relaxation, 6 runs (202 to 203 atoms): 18 to 33 s each on one H100."]}